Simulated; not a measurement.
{"formula": "TiMnCoSi", "space_group": "F-43m", "property": "elastic stiffness", "method": {"name": "r²SCAN, from the stresses under strains of about 1% with the atoms relaxed, at 0 K", "program": "dft", "known_error": "In our tests of r²SCAN on semiconductors and insulators without moments, the bulk modulus was typically 6% from the measured one (167 crystals), and the shear modulus 4%, mostly too high (57)."}, "notes": ["The constants are the independent ones, in Voigt's notation.", "The first three moduli are a polycrystal's, as Hill's means of Reuss's and Voigt's bounds, and they give the sound speeds and the Debye temperature. The hydrostatic bulk modulus is a single crystal's, in the limit of zero pressure. The minimum conductivity is Cahill's estimate of what vibrations alone would carry in the same solid fully disordered, at high temperature, and isn't the crystal's.", "An elastically stable crystal can still have unstable vibrations.", "The remaining notes are on the crystal's structure and ground state.", "r²SCAN puts the magnetic metals Cr, Fe and Co too low in energy beside many of their compounds, so one that has been made can seem unstable, most of all where that element is among its competing phases.", "In an intermetallic compound, boride, carbide or silicide of a transition metal, the gap in r²SCAN can be too wide as well as too narrow."], "values": {"bulk_modulus_GPa": 239, "shear_modulus_GPa": 154, "young_modulus_GPa": 381, "poisson_ratio": 0.23, "elastically_stable": true, "elastic_constants_GPa": {"C11": 456, "C12": 131, "C44": 149}, "density_g_per_cm3": 6.89, "hydrostatic_bulk_modulus_GPa": 239, "bulk_modulus_bounds_GPa": [239, 239], "shear_modulus_bounds_GPa": [154, 154], "universal_anisotropy_index": 0.01, "bulk_over_shear_modulus": 1.55, "young_moduli_along_x_y_z_GPa": [398, 398, 398], "linear_compressibilities_along_x_y_z_per_TPa": [1.39, 1.39, 1.39], "longitudinal_sound_speed_km_per_s": 8.03, "transverse_sound_speed_km_per_s": 4.73, "mean_sound_speed_km_per_s": 5.24, "debye_temperature_K": 693, "minimum_lattice_thermal_conductivity_W_per_m_K": 1.9}, "structure": {"cell": {"a": 5.677}, "sites": [["Ti", "4a", 0, 0, 0], ["Mn", "4c", 0.25, 0.25, 0.25], ["Co", "4d", 0.75, 0.75, 0.75], ["Si", "4b", 0.5, 0.5, 0.5]], "relaxed_in": "r²SCAN", "starting_structure": "a calculated one from the Open Quantum Materials Database"}, "ground_state": {"method": "r²SCAN", "program": "dft", "energy_above_hull_meV_per_atom": 65, "magnetic_order": "none"}, "run_times": {"this_property": ["r²SCAN relaxation in a fixed cell for the elastic constants, 2 runs (4 atoms, 10×10×10 k-mesh, 3 steps): 13 to 16 s each on 4 vCPUs (AMD EPYC)."]}}